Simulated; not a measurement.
{"formula": "Ag5Au4Al2", "space_group": "P2/m", "property": "plasma frequency and Fermi velocity", "method": {"name": "r²SCAN", "program": "The DFT code and BoltzTraP2 26.3.1", "known_error": "In our tests on 28 metals, its plasma frequencies missed the measured ones by 13% in the median and were mostly too high, most of all in the magnets Fe and FeSn, at 1.7 and 2.6 times the measured."}, "notes": ["BoltzTraP2 interpolated the bands from 2150 irreducible k-points. The sums over the Fermi surface are at 300 K, without spin–orbit coupling. The plasma frequency is Drude's, unscreened. All electrons are taken to have one mean free path λ, which isn't calculated. Correlations that make electrons heavier are left out."], "values": {"plasma_frequency_eV": 5.73, "rms_fermi_velocity_1e5_m_per_s": 9.25, "resistivity_times_mean_free_path_1e-16_ohm_m2": 15.0, "lowest_plasma_frequency_eV": 5.23, "highest_plasma_frequency_eV": 6.13, "resistivity_times_mean_free_path_along_best_axis_1e-16_ohm_m2": 12.5, "resistivity_times_mean_free_path_along_worst_axis_1e-16_ohm_m2": 18.6}, "structure": {"cell": {"a": 7.297, "b": 2.887, "c": 9.067, "beta": 94.06}, "sites": [["Ag", "1a", 0, 0, 0], ["Ag", "2m", 0.0328, 0, 0.3277], ["Ag", "2m", 0.3255, 0, 0.8542], ["Au", "2n", 0.2769, 0.5, 0.5659], ["Au", "2n", 0.3057, 0.5, 0.1309], ["Al", "2m", 0.4176, 0, 0.3534]], "relaxed_in": "r²SCAN", "starting_structure": "a calculated one from the Alexandria database"}, "ground_state": {"method": "r²SCAN", "program": "dft", "energy_above_hull_meV_per_atom": 42, "magnetic_order": "none"}, "notes_on_the_results": {"notes": ["The plasma frequency is 6.13 eV along b, 5.79 at 13° from the normal to the ab plane and 5.23 at 13° from a, with a root mean square of 5.73. On their own k-mesh, these sums have 0.25 states per eV and atom at the Fermi level.", "The resistivity times λ is 12.5 × 10⁻¹⁶ Ω m² along b, 15.1 at 13° from the normal to the ab plane and 18.6 at 13° from a, with a harmonic mean of 15.0."]}, "run_times": {"this_property": ["r²SCAN single point with band energies, 9 runs (11 atoms, 240 k-points): from 12 s (bands at 112 k-points) to 38 s (bands at 716 k-points) on 16 vCPUs, summing to 3.8 min.", "BoltzTraP2, band interpolation and Boltzmann transport, 4 runs (11 atoms): from 9 s (6 bands, 112 irreducible k-points) to 27 s (7 bands, 2,150 irreducible k-points) on 4 vCPUs (Intel Xeon), summing to 71 s.", "Together these used 65 vCPU-minutes."]}}